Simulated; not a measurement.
{"formula": "HgTe", "space_group": "F-43m", "property": "the thermal expansion, the Grüneisen parameter, and the volume and bulk modulus when warm", "method": {"name": "quasi-harmonic phonons, starting from the crystal as relaxed in r²SCAN+rVV10", "program": "The DFT code; the learned potential PET-OMAD; the learned potential PET-MAD; the learned potential PET-OMat", "settings": {"functional": "PBEsol", "axes": false}, "run_in": "PBEsol", "by_quantity": ["bulk modulus: PBEsol, Reuss's bound at 300 K, on the crystal relaxed again in that", "Grüneisen parameter, linear thermal expansion: PBEsol, quasi-harmonic to first order, at 300 K, on the crystal relaxed again in that", "heat capacity: PBEsol, quasi-harmonic to first order, at constant pressure, with the electrons' part, if any, at 300 K, on the crystal relaxed again in that", "mean linear thermal expansion: PBEsol, quasi-harmonic to first order, on the crystal relaxed again in that"], "in_general": "Phonons at a few wavevectors are calculated with the crystal pulled and pushed, after relaxing it in the chosen functional. Grüneisen's relation gives the expansion, at the volume of 0 K. Further anharmonicity and magnetic disorder are left out. For 50 simple crystals at 300 K, PBEsol and r²SCAN were typically 5–10% off measurement, and one time in ten a quarter off (Adachi, 2009; Corruccini and Gniewek, 1961; others). The DFT code gives the forces and stresses. Our own scripts take the compliance and the phonons by finite differences, and sum over the modes. Learned potentials, on structures that they relaxed, usually guide the choice of wavevectors and swelling.", "caveats": ["Learned potentials only chose its wavevectors and screened its stability.", "Here the full approximation takes each frequency as a straight line in the strain. In our test on seven cubic crystals, a fifth to a third of its rise over the first-order value came from that simplification.", "This first-order formula was chosen here over the full quasi-harmonic one because it matched measured expansions better, and this crystal may have been among those compared."]}, "structure": {"cell": {"a": 6.526}, "sites": [["Hg", "4a", 0, 0, 0], ["Te", "4c", 0.25, 0.25, 0.25]], "relaxed_in": "r²SCAN+rVV10", "starting_structure": "a measured one from the Crystallography Open Database"}, "values": {"mean_linear_thermal_expansion_at_300_K_by_PBEsol_in_10⁻⁶/K": 5.3, "mean_linear_thermal_expansion_from_300_to_1000_K_by_PBEsol_in_10⁻⁶/K": 5.5, "mean_Grüneisen_parameter_at_300_K_by_PBEsol": 0.56, "thermal_pressure_coefficient_at_300_K_by_PBEsol_in_MPa/K": 0.66, "Reuss_bulk_modulus_at_300_K_by_PBEsol_in_GPa": "41.2 (and 42.1 at 0 K without vibrations)", "heat_capacity_at_constant_pressure_at_300_K_by_PBEsol_in_J/(K·mol_of_atoms)": 24.6, "volume_at_300_K_with_vibrations_by_PBEsol_in_Å³_per_atom": "34.65 (and 34.47 without them)", "mean_linear_thermal_expansion_at_300_K_in_the_full_quasi-harmonic_approximation_by_PBEsol_in_10⁻⁶/K": 5.7, "share_of_the_positive_part_of_the_expansion_at_300_K_that_modes_with_a_negative_Grüneisen_parameter_cancel_by_PBEsol_in_%": 54}, "notes_on_the_results": {"notes": ["Thermal expansion, quasi-harmonic to first order, in the DFT code with PBEsol, after relaxing the crystal again in that method, to 34.47 Å³ per atom. The phonons are frozen waves at 6 special wavevectors, in supercells of up to 12 atoms, with the crystal pulled and pushed by up to 0.8%. The wavevectors were chosen by the learned potentials PET-MAD and PET-OMat, which give −0.7 and 12.1 × 10⁻⁶/K for the mean coefficient, on structures that the potentials relaxed and DFT didn't. In our tests such a set typically missed a denser one's mean coefficient by 1%, and one time in ten by 4%.", "At 300 K the mean linear coefficient is 5.3 × 10⁻⁶/K. The mean coefficient is 3.2 at 100 K, 4.9 at 200 K, 5.4 at 400 K, 5.5 at 500 K, 5.6 at 700 K, 5.6 at 1000 K and 5.7 at 1300 K, and averages 5.5 from 300 to 1000 K. The modes and the stiffness are kept as at 0 K, so a real crystal's coefficient usually rises further when hot.", "At 300 K the coefficient is the mean Grüneisen parameter, 0.56, times the heat capacity, 1.18 J/(K cm³), over three times the bulk modulus, 41.6 GPa by Reuss's bound, all at the volume that zero-point motion gives at 0 K. The first two multiply to the thermal pressure coefficient, by which the pressure rises at fixed volume: 0.66 MPa/K. The full quasi-harmonic approximation, which lets the crystal soften as it swells, gives 5.7 × 10⁻⁶/K, which is no surer. Here the full approximation takes each frequency as a straight line in the strain. In our test on seven cubic crystals, a fifth to a third of its rise over the first-order value came from that simplification.", "The lowest third of the modes, at 25 cm⁻¹ on average and with 76% of their kinetic energy on Hg, have a Grüneisen parameter of −1.91, and add −6.1 × 10⁻⁶/K to the mean coefficient. For the middle third (97 cm⁻¹, 55% on Hg) those are 1.73 and 5.4, and for the highest (131 cm⁻¹, 81% on Te) 1.93 and 6.0. In our test, a finer set of wavevectors typically moved such a parameter by under 0.1, but by up to 0.4, and a frequency by up to 6%.", "Modes with a negative Grüneisen parameter, which stiffen as the crystal swells, take 6.1 × 10⁻⁶/K from the mean coefficient, which is 54% of what the rest adds. They lie at 23 cm⁻¹ on average, with 76% of their kinetic energy on Hg.", "Zero-point motion changes the static crystal's volume by +0.26%, and warming to 300 K by a further +0.27%, which makes 34.65 Å³ per atom. That takes the bulk modulus from the static crystal's 42.1 GPa to 41.2. The heat capacity at 300 K is 24.5 J/(K·mol of atoms) at constant volume, and 24.6 at constant pressure.", "The calculated modes' frequencies follow, in cm⁻¹ at the volume of 0 K, with each one's Grüneisen parameter under an even pressure in brackets. At q = (1/6, 1/6, 1/6), which stands for 7.4% of the zone: 2 × 15 (−1.27), 42 (1.26), 2 × 113 (2.30), 129 (1.71). At L, which stands for 3.7% of the zone: 2 × 20 (−3.50), 79 (0.98), 2 × 121 (2.21), 134 (1.84). At q = (1/2, 1/6, 1/6), which stands for 22.2% of the zone: 23 (−2.04), 26 (−0.73), 64 (1.39), 122 (2.07), 122 (2.19), 132 (1.75). At q = (1/2, 1/2, 1/6), which stands for 22.2% of the zone: 22 (−2.33), 29 (−0.80), 74 (1.25), 122 (2.19), 123 (1.94), 137 (1.87). At q = (5/6, 1/6, 1/6), which stands for 22.2% of the zone: 21 (−4.52), 26 (−1.93), 84 (1.46), 123 (1.79), 129 (2.11), 137 (1.94). At q = (5/6, 1/2, 1/6), which stands for 22.2% of the zone: 25 (−1.81), 30 (−1.05), 80 (1.45), 121 (1.81), 130 (2.07), 140 (1.91). Here q is in the reciprocal axes of the conventional cell.", "In DFT the crystal is stable at the wavevectors that were calculated, near the volume that zero-point motion gives it, and hasn't been tested elsewhere. The electrons are smeared by 0.25 eV, which can hide an instability that comes from states near the Fermi level. The crystal is stable throughout the zone in the learned potentials PET-OMAD, PET-MAD and PET-OMat, on structures that the potentials relaxed and DFT didn't. Left out are defects, melting and other changes of phase, and any anharmonicity beyond the modes' shift with strain."], "on_the_method": {"caveats": ["The wavevectors were chosen by the learned potentials PET-MAD and PET-OMat, which give −0.7 and 12.1 × 10⁻⁶/K for the mean coefficient, on structures that the potentials relaxed and DFT didn't. In our tests such a set typically missed a denser one's mean coefficient by 1%, and one time in ten by 4%.", "For the middle third (97 cm⁻¹, 55% on Hg) those are 1.73 and 5.4, and for the highest (131 cm⁻¹, 81% on Te) 1.93 and 6.0. In our test, a finer set of wavevectors typically moved such a parameter by under 0.1, but by up to 0.4, and a frequency by up to 6%."]}}, "run_times": {"this_calculation": ["PBEsol single point, 45 runs: from 1 s (2 atoms, 5×5×5 k-mesh) to 2.2 min (12 atoms, 100 k-points) on 4 vCPUs (Intel Xeon), summing to 33 min.", "PBEsol relaxation, 2 runs (2 atoms): 11 s (11×11×11 k-mesh, 4 steps) and 18 s (15×15×15 k-mesh, 3 steps) on 4 vCPUs (Intel Xeon).", "The learned potential PET-OMAD, relaxation, and quasi-harmonic phonons in supercells (2-atom unit cell): 34 s on 4 vCPUs (AMD EPYC).", "The learned potential PET-MAD, relaxation, and quasi-harmonic phonons in supercells (2-atom unit cell): 37 s on 4 vCPUs (AMD EPYC).", "The learned potential PET-OMat, relaxation, and quasi-harmonic phonons in supercells (2-atom unit cell): 25 s on 4 vCPUs (AMD EPYC).", "Together these used 2.3 vCPU-hours."]}}